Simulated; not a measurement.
{"formula": "V4NiAuC2", "space_group": "P-6m2", "property": "relaxed structure and formation energy", "method": {"name": "r²SCAN", "program": "dft", "known_error": "On magnetic metals in our tests, it missed measured formation enthalpies by 0.08 eV per atom and volumes by 2% on average. Its competing phases and elements may have used any of our builds. Put on one zero, their energies agreed within 0.13 meV per atom in nine of ten, but about one magnetic run in fifty ended in another state."}, "notes": ["A learned potential took the relaxation's first steps, and DFT finished it. No distortion of lower symmetry was looked for, except any that an order of spins or orbitals brings, so the crystal may be unstable against one.", "The values with spin–orbit coupling rest on a further run, with no atom moved and the spins started along c. All the others leave it out.", "The hull is built from a list of measured and predicted phases of these elements, in the same method. Most of those were relaxed by a learned potential and then loosely by DFT, which in a few left the potential's cell as it was.", "In our tests the cohesive energies of 22 transition metals missed by 0.4 eV per atom on average, and a compound carries its elements' errors in proportion.", "The states at the Fermi level are averaged over about 0.1 eV.", "A label such as V1 counts that element's sites, in the structure's order.", "Our list of phases has no other structure of this formula, so none was compared."], "caution": "Some of these results are doubtful; see the notes after them.", "values": {"formation_energy_eV_per_atom": -0.381, "energy_above_hull_meV_per_atom": 83, "cohesive_energy_eV_per_atom": 5.63, "band_gap_eV": 0.0, "states_at_fermi_level_per_eV_per_atom": 0.61, "unenhanced_sommerfeld_coefficient_mJ_per_K2_per_mol_of_atoms": 1.44, "density_g_per_cm3": 8.66, "volume_Å3_per_atom": 11.58, "magnetic_order": "ferromagnetic", "kind_of_order_is_decided_in_this_method": false, "net_moment_μB_per_formula_unit": 0.21, "formation_energy_with_spin_orbit_eV_per_atom": -0.39, "band_gap_with_spin_orbit_eV": 0.0, "states_at_fermi_level_with_spin_orbit_per_eV_per_atom": 0.62, "dimensions_of_bonding": 3, "is_polar": false, "nearest_neighbours_Å": {"V–C": 1.99, "V–Ni": 2.55, "V–Au": 2.81}, "neighbours": {"V1": "3 C at 1.99 Å, 9 V (3 at 2.77 and 6 at 2.89 Å) and 3 Au at 2.81 Å", "V2": "3 C at 2.01 Å, 3 Ni at 2.55 Å and 9 V (3 at 2.77 and 6 at 2.89 Å)", "Ni": "6 V at 2.55 Å and 6 Ni at 2.89 Å [anticuboctahedron]", "Au": "6 V at 2.81 Å and 6 Au at 2.89 Å [anticuboctahedron]", "C": "6 V (3 at 1.99 and 3 at 2.01 Å) [CV₆ octahedron]"}, "lowest_mixture_of_other_formulas": [{"formula": "V2C", "space_group": "Pnma", "share_of_atoms": 0.359, "formation_energy_eV_per_atom": -0.572, "structure_is_by_analogy": true}, {"formula": "V6C5", "space_group": "P3_112", "share_of_atoms": 0.286, "formation_energy_eV_per_atom": -0.662, "structure_is_from": "the Materials Project"}, {"formula": "VAu2", "space_group": "Immm", "share_of_atoms": 0.188, "formation_energy_eV_per_atom": -0.168, "structure_is_from": "the Materials Project"}, {"formula": "VNi3", "space_group": "I4/mmm", "share_of_atoms": 0.167, "formation_energy_eV_per_atom": -0.223, "structure_is_from": "the Materials Project"}], "energy_above_that_mixture_meV_per_atom": 83}, "structure": {"cell": {"a": 2.887, "c": 12.833}, "sites": [["V", "2g", 0, 0, 0.3234], ["V", "2h", "1/3", "2/3", 0.1509], ["Ni", "1a", 0, 0, 0], ["Au", "1d", "1/3", "2/3", 0.5], ["C", "2i", "2/3", "1/3", 0.238]], "relaxed_in": "r²SCAN", "before_relaxation": {"source": "a calculated one from the Open Quantum Materials Database", "space_group": "P-6m2", "cell": {"a": 2.904, "c": 12.89}, "sites": [["V", "2g", 0, 0, 0.3225], ["V", "2h", "1/3", "2/3", 0.1508], ["Ni", "1a", 0, 0, 0], ["Au", "1d", "1/3", "2/3", 0.5], ["C", "2i", "2/3", "1/3", 0.2373]]}}, "notes_on_the_results": {"notes": ["Through its 3 C, each V shares edges with 3 V, and corners with 9 V (V–C–V 92 to 179°). That count leaves out Ni and Au.", "The formation energy is relative to bcc V, ferromagnetic fcc Ni, fcc Au and graphite.", "The V₂C in the mixture lies 9 meV per atom below a measured form, which is in space group Pbcn (COD 1533881).", "The magnetic order is undecided, since the lowest states are too close to rank with confidence. DFT often gives a metal weak moments that the real one lacks, so this one's may not be real."]}, "run_times": {"relaxation_and_ground_state": ["The learned potential PET-OMat, first guess at the structure, which DFT may not use (8 atoms): 11 s on 4 vCPUs (AMD EPYC).", "r²SCAN single point, 11 runs (8 atoms): from 8 s (588 k-points, light settings) to 43 s (128 k-points, spin-polarised) on 4 vCPUs, summing to 4.2 min.", "r²SCAN single point, 4 runs (16 atoms, spin-polarised): from 18 s to 45 s (both of those: 392 k-points, light settings) on 16 vCPUs (AMD EPYC), summing to 2.1 min.", "r²SCAN relaxation, 2 runs (8 atoms): 13 s (507 k-points, spin-polarised, 5 steps) and 13 s (1,156 k-points, 4 steps) on 16 vCPUs (AMD EPYC).", "r²SCAN single point with band energies (8 atoms, 1,156 k-points, bands at 192 k-points, spin-polarised): 22 s on 16 vCPUs (AMD EPYC).", "r²SCAN single point with density of states (8 atoms, 300 k-points, 2,400-point k-mesh for the density of states, spin-polarised): 12 s on 16 vCPUs (AMD EPYC).", "r²SCAN+SOC single point with density of states (8 atoms, 300 k-points, 2,400-point k-mesh for the density of states): 28 s on 16 vCPUs (AMD EPYC).", "Together these used 75 vCPU-minutes."]}}